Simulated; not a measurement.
{"material": "ScNi on AlSb(001)", "family": "metallic compounds on III–V and II–VI semiconductors", "design": {"semiconductor": "AlSb", "face": "(001)", "contact": "ScNi"}, "name": "ScNi on AlSb(001)", "semiconductor": "AlSb", "semiconductor_face": "(001)", "contact": "ScNi", "contact_structure": "relaxed from COD 1523178", "contact_space_group": "Pm-3m", "spin": "none, so any magnetic order is left out", "terminating_element": null, "segregated_element": null, "method": "Periodic cells of alternating semiconductor and contact, each with two interfaces and its own orientation of the contact, which takes the strain. The learned potential PET-MAD chose each cell's endings and arrangement. Our DFT code then relaxed all but the semiconductor's middle in r²SCAN (PAW, 480 eV). A barrier joins r²SCAN's Fermi level to the bulk's HSE06 band edges through the electrostatic potential in that middle, with spin–orbit coupling in the valence edge. It and the interface energy are means of the cell's two interfaces. The interface energy is against the bulk semiconductor and the strained contact, whose strain energy is the learned potential's, at the chemical potentials given, and against the pure element for any added atoms. A relaxation has settled once its forces are under 0.12 eV/Å and the next step promises under 0.03 eV, or once they are under 0.35 eV/Å and two steps have gained under 0.03 eV.", "check_against_measurements": {"summary": "This method failed its comparison with measurements on such contacts. Against 47 published barriers of cleanly laid contacts on III–V crystals, nearly all pure metals and two on an antimony-covered face, it was 0.30 eV off (root mean square), and 0.19 eV too low on average. The difference between two contacts on one crystal was 0.22 eV off, which is worse than the 0.17 eV of predicting none, though the difference between two semiconductors under one metal did beat that. These compounds, the ordered alloys and interface energies are unchecked. So these values are this method's, and aren't known to be a real contact's.", "properties": {}}, "notes": ["every interface is clean and at 0 K; the search lets the outer 3 to 4 Å of each crystal mix, which for a reactive metal can take up most or all of the contact, as that may be only 11 Å thick", "the search is short and can miss the lowest arrangement, and the barriers have no image lowering or band bending", "the k-mesh is shifted to leave out the zone's centre, so states at a band's very edge aren't sampled; a negative barrier means that the Fermi level lies in the band, and its size is rough", "VASP supplied the band edges' small steps from the k-mesh to the true extrema, and the spin–orbit shift"], "caution": "Some of these results are doubtful; see the notes after them.", "electron_barrier_eV": 0.68, "hole_barrier_eV": 0.89, "hse06_band_gap_eV": 1.57, "interface_energy_J_per_m2": -0.07, "values_are": "means over the cells", "cells_without_a_result": 0, "barrier_standard_error_eV": 0.22, "barrier_standard_error_is": "from the difference between a cell's two interfaces", "chemical_potentials_against_the_elements_eV": {"Al": -0.27, "Sb": -0.27, "Sc": -0.49, "Ni": -0.49}, "cells": [{"contact_face": "(110)", "contact_strains_percent": [4.2, -1.8], "area_angstrom2": 57.3, "formula": "Al24Ni20Sb29Sc25", "electron_barrier_eV": 0.61, "hole_barrier_eV": 0.96, "interface_energy_J_per_m2": -0.15, "rough_electron_barriers_at_the_semiconductors_upper_and_lower_faces_from_the_field_in_its_middle_eV": [0.24, 0.99], "k_mesh": [4, 4, 1], "largest_force_eV_per_angstrom": 0.091, "relaxation_settled": true, "thickest_mixed_layer_angstrom": 3.6, "contact_atoms": 45, "contact_atoms_over_3.6_angstrom_from_the_semiconductors": 17, "structure_from_the_learned_potential": {"lattice_angstrom": [[4.37, 4.37, 0.0], [-8.74, 4.37, 0.0], [-2.025, 0.656, 39.317]], "species": ["Sc", "Sc", "Ni", "Sc", "Ni", "Ni", "Sc", "Ni", "Al", "Ni", "Sb", "Sc", "Ni", "Sc", "Sb", "Ni", "Sb", "Sb", "Sc", "Sc", "Sc", "Al", "Al", "Sb", "Sb", "Sb", "Al", "Al", "Al", "Sb", "Sb", "Sb", "Al", "Al", "Al", "Sb", "Sb", "Sb", "Al", "Al", "Al", "Sb", "Sb", "Sb", "Al", "Al", "Al", "Sb", "Sb", "Sb", "Al", "Al", "Al", "Sb", "Sb", "Sb", "Al", "Al", "Al", "Sb", "Sb", "Sb", "Al", "Al", "Al", "Sc", "Sc", "Sb", "Ni", "Sc", "Sb", "Sb", "Sc", "Sb", "Sc", "Sc", "Ni", "Ni", "Sc", "Ni", "Sc", "Ni", "Sc", "Sc", "Sc", "Sc", "Ni", "Ni", "Ni", "Ni", "Sc", "Sc", "Sc", "Sc", "Ni", "Ni", "Ni", "Ni"], "cartesian_positions_angstrom": [[-0.835, 0.758, -17.679], [1.283, 3.081, -17.617], [0.533, 5.677, -17.613], [-2.039, 6.394, -17.353], [-1.283, 3.464, -17.515], [-4.708, 6.718, -17.497], [-4.109, 4.028, -17.292], [-6.718, 4.853, -17.276], [-3.705, 8.182, -15.678], [0.135, 1.915, -15.609], [-2.489, 1.986, -15.539], [-0.497, 4.549, -15.136], [-5.707, 3.844, -14.997], [-6.064, 6.426, -14.981], [-3.35, 5.415, -14.782], [3.276, 4.604, -14.129], [0.335, 2.603, -13.117], [-0.704, 6.65, -13.02], [-7.595, 4.1, -12.917], [-2.299, 1.777, -12.366], [-4.298, 4.846, -12.067], [2.876, 3.065, -12.198], [-2.388, 6.636, -10.864], [-2.194, 4.06, -10.122], [-6.548, 4.757, -10.016], [2.225, 4.534, -10.011], [0.015, 4.309, -8.547], [-4.329, 4.333, -8.487], [-0.008, 0.062, -8.457], [-4.344, 6.563, -6.976], [-0.001, 2.207, -6.912], [-4.392, 2.129, -6.98], [-2.185, 2.185, -5.408], [-2.185, 6.555, -5.408], [2.185, 2.185, -5.408], [-2.185, 4.37, -3.863], [-6.555, 4.37, -3.863], [2.185, 4.37, -3.863], [-8.74, 4.37, -2.318], [0.0, 4.37, -2.318], [-4.37, 4.37, -2.318], [0.0, 2.185, -0.772], [-4.37, 2.185, -0.772], [-4.37, 6.555, -0.772], [-2.185, 6.555, 0.772], [-6.555, 6.555, 0.772], [-2.185, 2.185, 0.772], [-6.555, 4.37, 2.318], [2.185, 4.37, 2.318], [-2.185, 4.37, 2.318], [0.0, 4.37, 3.863], [-4.37, 4.37, 3.863], [0.0, 0.0, 3.863], [-4.37, 2.185, 5.408], [-4.37, 6.555, 5.408], [0.0, 2.185, 5.408], [-6.561, 6.526, 6.989], [-2.172, 2.198, 6.891], [-2.196, 6.657, 6.895], [2.19, 4.413, 8.468], [-2.195, 4.444, 8.431], [-6.681, 4.318, 8.614], [0.02, 4.673, 10.126], [-4.522, 8.492, 10.417], [-4.4, 3.807, 9.918], [-1.94, 2.206, 10.436], [-2.315, 6.556, 10.948], [0.774, 2.241, 11.319], [-4.223, 2.107, 11.621], [-5.446, 6.699, 12.677], [-3.55, 4.452, 12.421], [-7.22, 3.936, 13.233], [-0.688, 4.121, 12.995], [2.006, 5.48, 13.265], [-4.567, 3.034, 14.795], [0.82, 2.019, 15.07], [-5.274, 5.767, 15.379], [-1.771, 2.799, 15.191], [-2.621, 5.523, 15.121], [0.244, 4.712, 15.28], [3.217, 4.006, 15.394], [-7.243, 3.767, 15.703], [-0.845, 3.766, 17.38], [-3.981, 6.913, 17.609], [-2.923, 1.529, 17.326], [-6.177, 4.854, 17.611], [-0.12, 0.949, 17.378], [-3.594, 4.154, 17.091], [1.8, 3.166, 17.373], [-1.258, 6.516, 17.202], [-2.496, 5.279, 19.586], [3.064, 4.177, 19.589], [-4.625, 3.087, 19.546], [0.869, 2.01, 19.679], [-1.887, 2.572, 19.584], [-5.164, 5.89, 19.935], [0.323, 4.813, 19.499], [-7.29, 3.642, 19.849]]}, "structure_relaxed_in_r2scan": {"lattice_angstrom": [[4.37, 4.37, 0.0], [-8.74, 4.37, 0.0], [-2.032, 0.64, 39.393]], "species": ["Sc", "Sc", "Ni", "Sc", "Ni", "Ni", "Sc", "Ni", "Al", "Ni", "Sb", "Sc", "Ni", "Sc", "Sb", "Ni", "Sb", "Sb", "Sc", "Sc", "Sc", "Al", "Al", "Sb", "Sb", "Sb", "Al", "Al", "Al", "Sb", "Sb", "Sb", "Al", "Al", "Al", "Sb", "Sb", "Sb", "Al", "Al", "Al", "Sb", "Sb", "Sb", "Al", "Al", "Al", "Sb", "Sb", "Sb", "Al", "Al", "Al", "Sb", "Sb", "Sb", "Al", "Al", "Al", "Sb", "Sb", "Sb", "Al", "Al", "Al", "Sc", "Sc", "Sb", "Ni", "Sc", "Sb", "Sb", "Sc", "Sb", "Sc", "Sc", "Ni", "Ni", "Sc", "Ni", "Sc", "Ni", "Sc", "Sc", "Sc", "Sc", "Ni", "Ni", "Ni", "Ni", "Sc", "Sc", "Sc", "Sc", "Ni", "Ni", "Ni", "Ni"], "cartesian_positions_angstrom": [[-0.843, 0.736, -17.659], [1.257, 3.057, -17.643], [0.6, 5.678, -17.643], [-1.99, 6.391, -17.312], [-1.286, 3.471, -17.507], [-4.666, 6.726, -17.474], [-4.084, 4.037, -17.266], [-6.701, 4.831, -17.328], [-3.666, 8.214, -15.64], [0.143, 1.915, -15.646], [-2.48, 1.983, -15.506], [-0.493, 4.53, -15.11], [-5.679, 3.889, -14.988], [-6.075, 6.481, -14.969], [-3.372, 5.457, -14.799], [3.322, 4.646, -14.113], [0.278, 2.566, -13.113], [-0.682, 6.696, -13.031], [-7.566, 4.1, -12.903], [-2.325, 1.817, -12.298], [-4.348, 4.9, -12.085], [2.838, 3.088, -12.262], [-2.382, 6.616, -10.905], [-2.208, 4.052, -10.12], [-6.548, 4.715, -9.978], [2.205, 4.454, -10.01], [-0.012, 4.32, -8.552], [-4.337, 4.325, -8.49], [-0.016, 0.04, -8.465], [-4.348, 6.547, -6.961], [-0.009, 2.2, -6.914], [-4.386, 2.133, -6.96], [-2.185, 2.185, -5.408], [-2.185, 6.555, -5.408], [2.185, 2.185, -5.408], [-2.185, 4.37, -3.863], [-6.555, 4.37, -3.863], [2.185, 4.37, -3.863], [-8.74, 4.37, -2.318], [0.0, 4.37, -2.318], [-4.37, 4.37, -2.318], [0.0, 2.185, -0.772], [-4.37, 2.185, -0.772], [-4.37, 6.555, -0.772], [-2.185, 6.555, 0.772], [-6.555, 6.555, 0.772], [-2.185, 2.185, 0.772], [-6.555, 4.37, 2.318], [2.185, 4.37, 2.318], [-2.185, 4.37, 2.318], [0.0, 4.37, 3.863], [-4.37, 4.37, 3.863], [0.0, 0.0, 3.863], [-4.37, 2.185, 5.408], [-4.37, 6.555, 5.408], [0.0, 2.185, 5.408], [-6.553, 6.538, 7.001], [-2.176, 2.193, 6.896], [-2.193, 6.663, 6.909], [2.17, 4.434, 8.479], [-2.217, 4.435, 8.409], [-6.712, 4.332, 8.608], [-0.024, 4.687, 10.118], [-4.566, 8.476, 10.458], [-4.42, 3.772, 9.887], [-1.954, 2.255, 10.466], [-2.331, 6.55, 11.034], [0.778, 2.252, 11.277], [-4.258, 2.086, 11.602], [-5.466, 6.648, 12.653], [-3.553, 4.394, 12.389], [-7.287, 3.909, 13.259], [-0.699, 4.09, 13.032], [2.046, 5.4, 13.111], [-4.578, 3.025, 14.774], [0.891, 2.027, 15.082], [-5.268, 5.792, 15.468], [-1.79, 2.599, 15.2], [-2.679, 5.54, 15.04], [0.389, 4.746, 15.262], [3.231, 4.063, 15.317], [-7.245, 3.771, 15.729], [-0.847, 3.775, 17.302], [-4.017, 6.904, 17.6], [-2.928, 1.519, 17.371], [-6.193, 4.804, 17.641], [-0.189, 1.035, 17.359], [-3.623, 4.166, 17.062], [1.838, 3.177, 17.349], [-1.255, 6.494, 17.152], [-2.468, 5.297, 19.634], [3.123, 4.176, 19.673], [-4.595, 3.09, 19.637], [0.918, 2.04, 19.712], [-1.834, 2.526, 19.589], [-5.142, 5.867, 20.017], [0.326, 4.796, 19.535], [-7.282, 3.655, 19.97]]}}, {"contact_face": "(100)", "contact_strains_percent": [-1.8, -1.8], "area_angstrom2": 38.2, "formula": "Al14Ni17Sb14Sc19", "electron_barrier_eV": 0.75, "hole_barrier_eV": 0.83, "interface_energy_J_per_m2": 0.02, "rough_electron_barriers_at_the_semiconductors_upper_and_lower_faces_from_the_field_in_its_middle_eV": [0.5, 0.99], "depth_of_the_deepest_atom_whose_bonding_differs_from_the_bulks_angstrom": 3.6, "k_mesh": [4, 4, 1], "largest_force_eV_per_angstrom": 0.085, "relaxation_settled": true, "thickest_mixed_layer_angstrom": 2.9, "contact_atoms": 36, "contact_atoms_over_3.6_angstrom_from_the_semiconductors": 18, "structure_from_the_learned_potential": {"lattice_angstrom": [[4.37, 4.37, 0.0], [-4.37, 4.37, 0.0], [-1.244, 2.057, 35.767]], "species": ["Sc", "Sc", "Sc", "Sc", "Ni", "Ni", "Ni", "Ni", "Al", "Sc", "Sc", "Sc", "Ni", "Sb", "Sb", "Sc", "Al", "Al", "Sb", "Sb", "Al", "Al", "Sb", "Sb", "Al", "Al", "Sb", "Sb", "Al", "Al", "Sb", "Sb", "Al", "Al", "Sb", "Sb", "Al", "Al", "Sb", "Sb", "Sc", "Sc", "Sc", "Al", "Ni", "Ni", "Ni", "Ni", "Sc", "Sc", "Sc", "Sc", "Ni", "Ni", "Ni", "Ni", "Sc", "Sc", "Sc", "Sc", "Ni", "Ni", "Ni", "Ni"], "cartesian_positions_angstrom": [[1.262, 2.316, -15.71], [-0.911, 4.497, -15.671], [3.418, 4.496, -15.656], [1.236, 6.691, -15.558], [-3.107, 4.514, -14.171], [1.288, 4.582, -14.026], [-0.994, 2.231, -13.947], [-0.94, 6.652, -13.877], [1.192, 2.427, -12.842], [-1.098, 4.478, -12.522], [3.637, 4.437, -12.453], [1.285, 6.465, -12.149], [-1.494, 6.624, -11.136], [-2.494, 4.294, -9.966], [2.314, 4.46, -9.854], [0.083, 2.426, -9.934], [-0.106, 5.721, -9.519], [4.309, 4.5, -7.966], [0.012, 2.552, -6.944], [-0.01, 6.472, -6.93], [-2.185, 2.185, -5.408], [2.185, 2.185, -5.408], [-2.185, 4.37, -3.863], [2.185, 4.37, -3.863], [0.0, 0.0, -2.318], [0.0, 4.37, -2.318], [0.0, 2.185, -0.772], [0.0, 6.555, -0.772], [2.185, 6.555, 0.772], [2.185, 2.185, 0.772], [-2.185, 4.37, 2.318], [2.185, 4.37, 2.318], [0.0, 0.0, 3.863], [0.0, 4.37, 3.863], [0.0, 2.185, 5.408], [0.0, 6.555, 5.408], [-2.186, 2.185, 6.921], [2.184, 2.184, 6.921], [2.24, 4.369, 8.507], [-2.232, 4.369, 8.512], [-2.17, 2.181, 10.483], [-2.173, 6.557, 10.483], [0.01, 4.371, 10.612], [-4.354, 4.369, 10.738], [0.013, 2.155, 11.958], [0.013, 6.582, 11.96], [2.202, 4.368, 12.176], [-2.177, 4.366, 12.175], [-4.358, 4.37, 13.702], [2.196, 6.555, 13.716], [-2.17, 6.553, 13.714], [0.014, 4.368, 13.73], [2.222, 4.369, 15.302], [0.014, 6.581, 15.332], [0.011, 2.159, 15.32], [-2.199, 4.367, 15.305], [-2.177, 6.552, 16.905], [0.01, 4.369, 16.89], [0.014, 8.742, 16.955], [2.204, 6.555, 16.913], [2.187, 4.365, 18.472], [0.01, 6.556, 18.513], [0.014, 2.188, 18.559], [-2.171, 4.37, 18.506]]}, "structure_relaxed_in_r2scan": {"lattice_angstrom": [[4.37, 4.37, 0.0], [-4.37, 4.37, 0.0], [-1.227, 1.941, 35.914]], "species": ["Sc", "Sc", "Sc", "Sc", "Ni", "Ni", "Ni", "Ni", "Al", "Sc", "Sc", "Sc", "Ni", "Sb", "Sb", "Sc", "Al", "Al", "Sb", "Sb", "Al", "Al", "Sb", "Sb", "Al", "Al", "Sb", "Sb", "Al", "Al", "Sb", "Sb", "Al", "Al", "Sb", "Sb", "Al", "Al", "Sb", "Sb", "Sc", "Sc", "Sc", "Al", "Ni", "Ni", "Ni", "Ni", "Sc", "Sc", "Sc", "Sc", "Ni", "Ni", "Ni", "Ni", "Sc", "Sc", "Sc", "Sc", "Ni", "Ni", "Ni", "Ni"], "cartesian_positions_angstrom": [[1.211, 2.455, -15.714], [-0.935, 4.626, -15.716], [3.402, 4.59, -15.674], [1.258, 6.809, -15.504], [-3.17, 4.735, -14.272], [1.244, 4.672, -14.069], [-1.007, 2.074, -13.827], [-0.947, 6.613, -13.899], [1.176, 2.528, -12.801], [-1.223, 4.448, -12.585], [3.756, 4.358, -12.406], [1.286, 6.298, -12.073], [-1.531, 6.561, -11.116], [-2.459, 4.212, -9.943], [2.316, 4.388, -9.819], [0.076, 2.368, -9.949], [-0.084, 5.767, -9.502], [4.334, 4.456, -7.983], [0.013, 2.502, -6.951], [-0.01, 6.454, -6.902], [-2.185, 2.185, -5.408], [2.185, 2.185, -5.408], [-2.185, 4.37, -3.863], [2.185, 4.37, -3.863], [0.0, 0.0, -2.318], [0.0, 4.37, -2.318], [0.0, 2.185, -0.772], [0.0, 6.555, -0.772], [2.185, 6.555, 0.772], [2.185, 2.185, 0.772], [-2.185, 4.37, 2.318], [2.185, 4.37, 2.318], [0.0, 0.0, 3.863], [0.0, 4.37, 3.863], [0.0, 2.185, 5.408], [0.0, 6.555, 5.408], [-2.184, 2.182, 6.914], [2.184, 2.182, 6.914], [2.228, 4.367, 8.482], [-2.221, 4.366, 8.487], [-2.176, 2.179, 10.492], [-2.17, 6.555, 10.487], [0.008, 4.362, 10.572], [-4.357, 4.368, 10.676], [0.011, 2.158, 11.935], [0.007, 6.57, 11.954], [2.178, 4.372, 12.219], [-2.143, 4.373, 12.218], [-4.356, 4.373, 13.656], [2.2, 6.556, 13.704], [-2.176, 6.555, 13.701], [0.013, 4.367, 13.708], [2.227, 4.377, 15.303], [0.015, 6.582, 15.326], [0.008, 2.164, 15.347], [-2.198, 4.369, 15.328], [-2.177, 6.562, 16.955], [0.016, 4.38, 16.954], [0.009, 8.746, 16.997], [2.201, 6.554, 16.966], [2.201, 4.361, 18.589], [0.006, 6.588, 18.616], [0.009, 2.184, 18.647], [-2.179, 4.379, 18.545]]}}], "notes_on_the_results": {"notes": ["in cell 1 the two interfaces together are rich in the semiconductor's anions, as the search could choose among a face's endings and add atoms; a real contact with fewer to draw on could have another barrier", "the chemical potentials given are in the middle of the range that the two crystals allow; the search could add or remove atoms at those, as if from a reservoir, and the interface energy includes what that gained; had the two crystals been their only source, with pure elements left over, the same cells would give about 0.3 J/m², or less if those elements reacted in turn", "in all of its cells the two crystals have mixed, so the interface isn't abrupt: the barrier there is that of the mixed layer found, and not of the contact's own crystal and face, and the interface energy includes the heat of that reaction, as far as this thin cell and short search let it go"]}, "run_times": ["structure search with the learned potential PET-MAD, 2 runs (64 to 98 atoms): 477 to 594 s each on 16 vCPUs (AMD EPYC).", "r²SCAN relaxation in our DFT code, 2 runs (64 to 98 atoms): 57 to 73 s each on 16 vCPUs (AMD EPYC, Intel Xeon).", "r²SCAN single point in our DFT code (98 atoms): 320 s on 16 vCPUs (AMD EPYC).", "r²SCAN single point in our DFT code (64 atoms): 46 s on 16 vCPUs (AMD EPYC)."]}